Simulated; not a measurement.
{"series": "abstraction by a radical, as the face changes (reaction: H(g) + H* → H₂(g); crystal: GaN; cover of the other sites: H)", "what_changes": "the face", "about": "These values are gathered from the members' own records, and the series may have further members that aren't given here. A pair of members is compared in the methods that have both. The methods disagree on it if two put it in opposite orders, each by more than any stated margin, and it's otherwise too close to tell if one is within that margin. Signs are counted likewise. A percentage is null where the mean size is within the margin. Agreement between methods doesn't show that they're right.", "quantities": [{"quantity": "the barrier from the lowest earlier minimum on the surface to the saddle, in eV", "methods_and_checks": ["Plane-wave PAW DFT on slabs in the DFT code, with no zero-point terms. A learned potential proposed the structures, r²SCAN+rVV10 converged them, and any other method is a single point on those. This sort of step missed our check against measurements. Against 3 measured activation energies for an H atom to take hydrogen from silicon or diamond, with zero-point terms added and the lowest of our mechanisms for each, r²SCAN+rVV10 was off by 0.15 eV on average (131% of their mean size), and too low in each. Most of that error is diamond's, as silicon has almost no barrier. RPBE has no dispersion term, so can put a state that dispersion binds, as it does a large adsorbed molecule, far too high. The methods' agreement is therefore also counted without it."], "members": [{"member": "(000-1), at a surface N atom, with one top atom in four uncovered", "r²SCAN+rVV10": 0.29, "HSE06-D3(BJ)": 0.45, "rev-vdW-DF2": 0.17, "RPBE": 0.22}, {"member": "(0001), at a surface Ga atom, with one top atom in four uncovered", "note": "A path with no barrier was found."}, {"member": "(0001)-2×2 with N adatoms, at a surface N adatom", "r²SCAN+rVV10": 0.31, "HSE06-D3(BJ)": 0.48, "rev-vdW-DF2": 0.18, "RPBE": 0.23}]}, {"quantity": "the largest rise on the whole way from the reactants to the products, any desorption included, in eV", "methods_and_checks": ["Plane-wave PAW DFT on slabs in the DFT code, with no zero-point terms. A learned potential proposed the structures, r²SCAN+rVV10 converged them, and any other method is a single point on those. This sort of step missed our check against measurements. Against 3 measured activation energies for an H atom to take hydrogen from silicon or diamond, with zero-point terms added and the lowest of our mechanisms for each, r²SCAN+rVV10 was off by 0.15 eV on average (131% of their mean size), and too low in each. Most of that error is diamond's, as silicon has almost no barrier. RPBE has no dispersion term, so can put a state that dispersion binds, as it does a large adsorbed molecule, far too high. The methods' agreement is therefore also counted without it."], "members": [{"member": "(000-1), at a surface N atom, with one top atom in four uncovered", "r²SCAN+rVV10": 0.29, "HSE06-D3(BJ)": 0.45, "rev-vdW-DF2": 0.17, "RPBE": 0.28}, {"member": "(0001), at a surface Ga atom, with one top atom in four uncovered", "note": "No saddle was found.", "r²SCAN+rVV10": 0.24, "HSE06-D3(BJ)": 0.25, "rev-vdW-DF2": 0.17, "RPBE": 0.0, "ωB97M-V": 0.26}, {"member": "(0001)-2×2 with N adatoms, at a surface N adatom", "r²SCAN+rVV10": 0.31, "HSE06-D3(BJ)": 0.48, "rev-vdW-DF2": 0.18, "RPBE": 0.28, "ωB97M-V": 0.63}], "agreement": {"margin": 0.03, "all methods but RPBE": {"on_each_member's_sign": {"agree": 3, "disagree": 0}, "on_each_pair's_order": {"agree": 0, "disagree": 0, "too_close_to_tell": 3}}, "all methods": {"on_each_member's_sign": {"agree": 2, "disagree": 0, "too_close_to_tell": 1}, "on_each_pair's_order": {"agree": 0, "disagree": 0, "too_close_to_tell": 3}}, "HSE06-D3(BJ) against r²SCAN+rVV10": {"on_each_member's_sign": {"agree": 3, "disagree": 0}, "on_each_pair's_order": {"agree": 2, "disagree": 0, "too_close_to_tell": 1}, "mean_difference": 0.113, "mean_absolute_difference_as_percent_of_the_mean_size": 40.5, "mean_absolute_difference_in_changes_between_members_as_percent_of_their_mean_size": 228.6}, "rev-vdW-DF2 against r²SCAN+rVV10": {"on_each_member's_sign": {"agree": 3, "disagree": 0}, "on_each_pair's_order": {"agree": 0, "disagree": 0, "too_close_to_tell": 3}, "mean_difference": -0.107, "mean_absolute_difference_as_percent_of_the_mean_size": 38.1, "mean_absolute_difference_in_changes_between_members_as_percent_of_their_mean_size": 85.7}, "ωB97M-V against r²SCAN+rVV10": {"on_each_member's_sign": {"agree": 2, "disagree": 0}, "on_each_pair's_order": {"agree": 1, "disagree": 0}, "mean_difference": 0.17, "mean_absolute_difference_as_percent_of_the_mean_size": 61.8, "mean_absolute_difference_in_changes_between_members_as_percent_of_their_mean_size": 428.6}, "RPBE against r²SCAN+rVV10": {"on_each_member's_sign": {"agree": 2, "disagree": 0, "too_close_to_tell": 1}, "on_each_pair's_order": {"agree": 2, "disagree": 0, "too_close_to_tell": 1}, "mean_difference": -0.0933, "mean_absolute_difference_as_percent_of_the_mean_size": 33.3, "mean_absolute_difference_in_changes_between_members_as_percent_of_their_mean_size": 328.6}}}, {"quantity": "the saddle's energy from the gas, in eV", "methods_and_checks": ["Plane-wave PAW DFT on slabs in the DFT code, with no zero-point terms. A learned potential proposed the structures, r²SCAN+rVV10 converged them, and any other method is a single point on those. This sort of step missed our check against measurements. Against 3 measured activation energies for an H atom to take hydrogen from silicon or diamond, with zero-point terms added and the lowest of our mechanisms for each, r²SCAN+rVV10 was off by 0.15 eV on average (131% of their mean size), and too low in each. Most of that error is diamond's, as silicon has almost no barrier. RPBE has no dispersion term, so can put a state that dispersion binds, as it does a large adsorbed molecule, far too high. The methods' agreement is therefore also counted without it."], "members": [{"member": "(000-1), at a surface N atom, with one top atom in four uncovered", "r²SCAN+rVV10": 0.2, "HSE06-D3(BJ)": 0.42, "rev-vdW-DF2": 0.06, "RPBE": 0.28}, {"member": "(0001), at a surface Ga atom, with one top atom in four uncovered", "note": "A path with no barrier was found."}, {"member": "(0001)-2×2 with N adatoms, at a surface N adatom", "r²SCAN+rVV10": 0.27, "HSE06-D3(BJ)": 0.48, "rev-vdW-DF2": 0.12, "RPBE": 0.28, "ωB97M-V": 0.63}], "agreement": {"margin": 0.03, "all methods but RPBE": {"on_each_member's_sign": {"agree": 2, "disagree": 0}, "on_each_pair's_order": {"agree": 1, "disagree": 0}}, "all methods": {"on_each_member's_sign": {"agree": 2, "disagree": 0}, "on_each_pair's_order": {"agree": 0, "disagree": 0, "too_close_to_tell": 1}}, "HSE06-D3(BJ) against r²SCAN+rVV10": {"on_each_member's_sign": {"agree": 2, "disagree": 0}, "on_each_pair's_order": {"agree": 1, "disagree": 0}, "mean_difference": 0.215, "mean_absolute_difference_as_percent_of_the_mean_size": 91.5, "mean_absolute_difference_in_changes_between_members_as_percent_of_their_mean_size": 14.3}, "rev-vdW-DF2 against r²SCAN+rVV10": {"on_each_member's_sign": {"agree": 2, "disagree": 0}, "on_each_pair's_order": {"agree": 1, "disagree": 0}, "mean_difference": -0.145, "mean_absolute_difference_as_percent_of_the_mean_size": 61.7, "mean_absolute_difference_in_changes_between_members_as_percent_of_their_mean_size": 14.3}, "RPBE against r²SCAN+rVV10": {"on_each_member's_sign": {"agree": 2, "disagree": 0}, "on_each_pair's_order": {"agree": 0, "disagree": 0, "too_close_to_tell": 1}, "mean_difference": 0.045, "mean_absolute_difference_as_percent_of_the_mean_size": 19.1, "mean_absolute_difference_in_changes_between_members_as_percent_of_their_mean_size": 100.0}}}, {"quantity": "the adsorption energy, in eV", "methods_and_checks": ["Plane-wave PAW DFT on slabs in the DFT code, with no zero-point terms. A learned potential proposed the structures, r²SCAN+rVV10 converged them, and any other method is a single point on those. This sort of step missed our check against measurements. Against 3 measured activation energies for an H atom to take hydrogen from silicon or diamond, with zero-point terms added and the lowest of our mechanisms for each, r²SCAN+rVV10 was off by 0.15 eV on average (131% of their mean size), and too low in each. Most of that error is diamond's, as silicon has almost no barrier. RPBE has no dispersion term, so can put a state that dispersion binds, as it does a large adsorbed molecule, far too high. The methods' agreement is therefore also counted without it."], "members": [{"member": "(000-1), at a surface N atom, with one top atom in four uncovered", "r²SCAN+rVV10": -0.09, "HSE06-D3(BJ)": -0.03, "rev-vdW-DF2": -0.11, "RPBE": 0.07}, {"member": "(0001)-2×2 with N adatoms, at a surface N adatom", "r²SCAN+rVV10": -0.05, "HSE06-D3(BJ)": 0.01, "rev-vdW-DF2": -0.06, "RPBE": 0.05, "ωB97M-V": 0.08}], "agreement": {"margin": 0.03, "all methods but RPBE": {"on_each_member's_sign": {"agree": 0, "disagree": 1, "too_close_to_tell": 1}, "on_each_pair's_order": {"agree": 1, "disagree": 0}}, "all methods": {"on_each_member's_sign": {"agree": 0, "disagree": 2}, "on_each_pair's_order": {"agree": 0, "disagree": 0, "too_close_to_tell": 1}}, "HSE06-D3(BJ) against r²SCAN+rVV10": {"on_each_member's_sign": {"agree": 0, "disagree": 0, "too_close_to_tell": 2}, "on_each_pair's_order": {"agree": 1, "disagree": 0}, "mean_difference": 0.06, "mean_absolute_difference_as_percent_of_the_mean_size": 85.7, "mean_absolute_difference_in_changes_between_members_as_percent_of_their_mean_size": 0.0}, "rev-vdW-DF2 against r²SCAN+rVV10": {"on_each_member's_sign": {"agree": 2, "disagree": 0}, "on_each_pair's_order": {"agree": 1, "disagree": 0}, "mean_difference": -0.015, "mean_absolute_difference_as_percent_of_the_mean_size": 21.4, "mean_absolute_difference_in_changes_between_members_as_percent_of_their_mean_size": 25.0}, "RPBE against r²SCAN+rVV10": {"on_each_member's_sign": {"agree": 0, "disagree": 2}, "on_each_pair's_order": {"agree": 0, "disagree": 0, "too_close_to_tell": 1}, "mean_difference": 0.13, "mean_absolute_difference_as_percent_of_the_mean_size": 185.7, "mean_absolute_difference_in_changes_between_members_as_percent_of_their_mean_size": 150.0}}}, {"quantity": "the reaction energy, in eV", "methods_and_checks": ["Plane-wave PAW DFT on slabs in the DFT code, with no zero-point terms. A learned potential proposed the structures, r²SCAN+rVV10 converged them, and any other method is a single point on those. This sort of step missed our check against measurements. Against 3 measured activation energies for an H atom to take hydrogen from silicon or diamond, with zero-point terms added and the lowest of our mechanisms for each, r²SCAN+rVV10 was off by 0.15 eV on average (131% of their mean size), and too low in each. Most of that error is diamond's, as silicon has almost no barrier. RPBE has no dispersion term, so can put a state that dispersion binds, as it does a large adsorbed molecule, far too high. The methods' agreement is therefore also counted without it."], "members": [{"member": "(000-1), at a surface N atom, with one top atom in four uncovered", "r²SCAN+rVV10": 0.05, "HSE06-D3(BJ)": 0.31, "rev-vdW-DF2": -0.05, "RPBE": -0.03}, {"member": "(0001), at a surface Ga atom, with one top atom in four uncovered", "r²SCAN+rVV10": -1.1, "HSE06-D3(BJ)": -0.95, "rev-vdW-DF2": -1.27, "RPBE": -1.25, "ωB97M-V": -0.97}, {"member": "(0001)-2×2 with N adatoms, at a surface N adatom", "r²SCAN+rVV10": 0.18, "HSE06-D3(BJ)": 0.43, "rev-vdW-DF2": 0.07, "RPBE": 0.08, "ωB97M-V": 0.44}], "agreement": {"margin": 0.03, "all methods but RPBE": {"on_each_member's_sign": {"agree": 2, "disagree": 1}, "on_each_pair's_order": {"agree": 3, "disagree": 0}}, "all methods": {"on_each_member's_sign": {"agree": 2, "disagree": 1}, "on_each_pair's_order": {"agree": 3, "disagree": 0}}, "HSE06-D3(BJ) against r²SCAN+rVV10": {"on_each_member's_sign": {"agree": 3, "disagree": 0}, "on_each_pair's_order": {"agree": 3, "disagree": 0}, "mean_difference": 0.22, "mean_absolute_difference_as_percent_of_the_mean_size": 49.6, "mean_absolute_difference_in_changes_between_members_as_percent_of_their_mean_size": 8.6}, "rev-vdW-DF2 against r²SCAN+rVV10": {"on_each_member's_sign": {"agree": 2, "disagree": 1}, "on_each_pair's_order": {"agree": 3, "disagree": 0}, "mean_difference": -0.127, "mean_absolute_difference_as_percent_of_the_mean_size": 28.6, "mean_absolute_difference_in_changes_between_members_as_percent_of_their_mean_size": 5.5}, "ωB97M-V against r²SCAN+rVV10": {"on_each_member's_sign": {"agree": 2, "disagree": 0}, "on_each_pair's_order": {"agree": 1, "disagree": 0}, "mean_difference": 0.195, "mean_absolute_difference_as_percent_of_the_mean_size": 30.5, "mean_absolute_difference_in_changes_between_members_as_percent_of_their_mean_size": 10.2}, "RPBE against r²SCAN+rVV10": {"on_each_member's_sign": {"agree": 2, "disagree": 0, "too_close_to_tell": 1}, "on_each_pair's_order": {"agree": 3, "disagree": 0}, "mean_difference": -0.11, "mean_absolute_difference_as_percent_of_the_mean_size": 24.8, "mean_absolute_difference_in_changes_between_members_as_percent_of_their_mean_size": 5.5}}}]}